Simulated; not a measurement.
{"property": "adsorption energy", "adsorbate": "HfCl4", "adsorbate_name": "hafnium tetrachloride", "adsorbate_formula": "Cl4Hf", "surface": "bare rutile TiO₂(110)", "series": ["Adsorption of compounds of Hf on bare rutile TiO₂(110), changing the ligands", "Adsorption of the compounds MCl4 on bare rutile TiO₂(110), changing the central atom M", "Adsorption of HfCl4 on the bare (110) faces of rutile oxides, changing the metal", "Adsorption of HfCl4 on bare TiO₂ and SrTiO₃, changing the form and face", "Adsorption of HfCl4 on rutile TiO₂(110), changing how the surface is ended"], "definition": "The energy of the slab with one adsorbate, less those of the relaxed clean slab and the free adsorbate, so that a negative one means binding. It has no zero-point, thermal or spin–orbit term.", "method": "Plane-wave PAW DFT, with a dipole correction and Gaussian smearing of 0.01 eV, extrapolated to none. r²SCAN+rVV10 relaxed the slabs at a cutoff of 570 eV with a shifted 2×2 mesh. rev-vdW-DF2, RPBE-D3, HSE06-D3 and ωB97M-V are self-consistent single points on those structures, at 510 eV (570 for ωB97M-V). D3 is the dftd3 library's, with zero damping for RPBE and Becke–Johnson damping for HSE06. The free adsorbate is in a box, at Γ. The DFT code's cutoffs are the middle of a smooth edge, and its single points have its search for lower electronic states. The slab's runs have no spin, and that with the adsorbate was tested for a magnetic state.", "slab": "The slab was cut from the bulk crystal, with 3 trilayers, of which the lowest is held. Its back has split water, which stands in for the crystal below. Its cell has 78 O, 12 H and 36 Ti, and one adsorbate on one side, which is 0.87 per nm².", "search": "The learned potential PET-MAD with D3 and another learned potential proposed poses from 208 starts and 48 further moves. DFT took a few steps in 10 trials, and went on to relax 3. The search was for the whole molecule, and didn't look for its reactions, whose products may lie much lower. Starts were put in contact, so a barrier may lie between the gas and a structure here.", "known_errors": "Against 25 measured energies of small molecules on bare MgO, TiO₂ and ZnO, r²SCAN+rVV10 passed our check. It missed them by 0.12 eV on average (20% of their mean), always binding too strongly, and changes between like cases by 0.08 eV (23%). The other methods' errors in the energies were 9% in rev-vdW-DF2, 17% in RPBE-D3, 24% in HSE06-D3 and 19% in ωB97M-V. None of those adsorbates had Cl or Hf, so this case counts as unchecked. In 76 adsorptions of molecules on silicon and, less often, its oxide and nitride, mostly weak ones, the mean differences from our values corrected to CCSD(T) were 8% (0.05 eV) for r²SCAN+rVV10, 10% for rev-vdW-DF2, 12% for ωB97M-V, 15% for RPBE-D3 and 17% for HSE06-D3. In 70 random cases, two searches that were at least as thorough as this one differed by over 0.05 eV in five (by up to 1.2 eV, or about 50%), and in a sixth only one of them found a minimum with the molecule whole. So a lower structure is missed in a few per cent or more. In 25 cases, 1.3 to 2 times the area moved the energy by 0.02 eV on average (1%), and 0.19 at most. In 27 cases on nine crystalline faces, a slab half as thick again moved it by 0.01 eV on average (1%) and 0.08 at most, but on rutile TiO₂(110) the thickness moved it by up to 0.3 eV (12%).", "notes": ["Binding on this face swings with the number of layers. On the bare slab, split water is bound about 0.1 eV (8%) more strongly than the mean for six and seven layers, and NH₃ within 2% of it. The slab's highest filled level lies in its lower half, about 0.3 eV inside the upper half's gap."], "adsorption_energy_eV": {"r²SCAN+rVV10": -2.22, "rev-vdW-DF2": -1.8, "RPBE-D3": -1.48, "HSE06-D3": -2.52, "ωB97M-V": -2.36}, "agreement": "The 5 functionals agree on the sign. They span 1.04 eV, or 47% of r²SCAN+rVV10's value.", "lower_product_from_another_start": {"about": "So in r²SCAN+rVV10 the whole adsorbate is at best metastable. The barrier to this wasn't calculated and may be high, and other products may lie lower.", "binding": "It is split into Cl3Hf (bonded to the surface's O and Ti) and Cl (bonded to the surface's Ti). Within the adsorbate 1 Hf–Cl bond opened. Within the slab 1 Ti–O bond opened.", "energy_from_the_same_zero_eV": {"r²SCAN+rVV10": -3.15, "rev-vdW-DF2": -2.67, "RPBE-D3": -2.3, "HSE06-D3": -3.48, "ωB97M-V": -3.31}}, "log10_of_the_desorption_rate_per_s": {"about": "Only an estimate, which takes the binding energy for the barrier. Its prefactor of 1e16 per second is assumed, and could be off by two or three powers of ten. Each 0.1 eV of error in the energy is about another, and r²SCAN+rVV10 mostly binds too strongly, so the true rate is probably higher, and may lie outside the range. A reaction may come first.", "150 °C": {"r²SCAN+rVV10": -10, "range_over_the_functionals": [-14, -2]}, "300 °C": {"r²SCAN+rVV10": -4, "range_over_the_functionals": [-6, 3]}}, "in_r²SCAN+rVV10": {"geometry": {"about": "A bond here is a distance within 0.4 Å of the sum of two covalent radii, or 0.3 Å with H.", "binding": "Its Hf is bonded to 2 O of the surface; 2 of its Cl are each bonded to 1 Ti of the surface.", "bonds_to_the_surface": {"adsorbate Hf (which had bonds to 4 Cl) to surface O (which had bonds to 2 Ti)": {"ang": [2.07, 2.08], "bond_index_ICOBI": [0.64, 0.63]}, "adsorbate Cl (which had bonds to 1 Hf) to surface Ti (which had bonds to 5 O)": {"ang": [2.42, 2.43], "bond_index_ICOBI": [0.55, 0.54]}}, "height_of_its_lowest_Cl_over_the_outermost_O_ang": 1.17, "its_most_changed_bonds_free_and_adsorbed_ang": {"Hf–Cl": [[2.3, 2.662], [2.3, 2.654], [2.3, 2.391], [2.3, 2.353]]}, "largest_move_in_the_slab_but_for_H_ang": {"Ti": 0.46}, "shortest_distance_to_its_periodic_images_ang": 7.57}, "parts_of_the_energy_eV": {"straining_the_slab": 2.51, "straining_the_adsorbate": 3.52, "joining_the_two_in_those_shapes": -8.25}, "rVV10's_term_within_the_whole_eV": -0.66, "bader_charges_e": {"net_on_the_adsorbate's_atoms": 0.05, "at_its_closest_bonds_before_and_after": {"adsorbate Hf (which had bonds to 4 Cl)": [2.39, 2.56], "surface O (which had bonds to 2 Ti)": [-1.04, -1.22], "adsorbate Cl (which had bonds to 1 Hf)": [-0.6, -0.62], "surface Ti (which had bonds to 5 O)": [2.33, 2.34]}}, "dipole_of_the_free_adsorbate_debye": 0.01, "shift_of_the_vacuum_level_on_adsorption_eV": 1.18, "vibrations": {"about": "Harmonic and unscaled. The slab is fixed but for atoms bonded to the adsorbate (unless 6.5 or more times as heavy as their partner), so some modes are partly the slab's. The zero-point change is with all of it fixed. The adsorbed list has only modes with over 12% of their kinetic energy on the adsorbate, so it may lack the Hf–O stretching against the surface, in which mostly the slab's lighter atom moves. Modes against the surface are rough, and those under 100 cm⁻¹ aren't listed.", "free_per_cm": [398, 396, 396, 383, 103, 103, 103, 103, 103], "adsorbed_per_cm": [361, 331, 308, 286, 231, 211, 210, 176, 166, 151, 139, 128, 110], "change_of_zero_point_energy_on_adsorption_eV": 0.03}, "other_relaxed_structures": [{"binding": "Its Hf is bonded to 3 O of the surface; 2 of its Cl are each bonded to 1 Ti of the surface.", "closest_bonds": ["adsorbate Hf (which had bonds to 4 Cl) to surface O (which had bonds to 2 Ti), 2.14 Å", "adsorbate Hf (which had bonds to 4 Cl) to surface O (which had bonds to 2 Ti), 2.15 Å"], "energy_from_the_same_zero_eV": -2.14}], "structure": {"about": "In Å, from the slab's nearest atom, with z along the outward normal.", "cell_ang": [[10.972, 0.0, 0.0], [3.312, 10.46, 0.0], [0.0, 0.0, 31.0]], "adsorbate": ["Hf -1.48 -0.29 1.42", "Cl -0.15 -2.15 2.12", "Cl -1.82 0.21 3.69", "Cl -1.42 2.36 1.19", "Cl -4.02 0.45 1.20"], "nearest_atoms_of_the_slab": ["O 0.00 0.00 0.00", "O -2.20 -1.61 0.00", "Ti -1.73 2.57 -1.20", "Ti -4.13 0.81 -1.20", "O -2.19 0.69 -1.27", "O 0.24 2.47 -1.25", "O -4.63 -1.09 -1.25", "Ti -0.98 -0.97 -1.48", "O -1.26 4.46 -1.10", "O -6.07 0.93 -1.10", "O -3.66 2.69 -1.11", "O 0.15 -2.52 -1.20", "O -3.65 5.18 0.03", "O -6.04 3.43 0.03", "Ti 0.63 4.33 -1.44", "Ti -6.52 -0.90 -1.44", "Ti 1.38 0.85 -1.02", "Ti -3.43 -2.67 -1.03"]}}, "orbital_levels_from_the_vacuum_eV": {"about": "A thin slab's edges differ from a thick crystal's, and may be those of either face. An empty level within 1.2 eV of the vacuum is left out.", "r²SCAN+rVV10": {"clean_slab_over_the_whole_zone": {"highest_filled": -7.53, "lowest_empty": -5.3}, "free_adsorbate": {"highest_filled": -8.66, "lowest_empty": -2.77}, "clean_slab_on_the_mesh": {"highest_filled": -7.59, "lowest_empty": -5.22}, "with_the_adsorbate_on_the_mesh": {"highest_filled": -7.95, "lowest_empty": -6.36, "shares_of_those_on_the_adsorbate": [0.96, 0.0]}}, "HSE06": {"clean_slab_over_the_whole_zone": {"highest_filled": -8.26, "lowest_empty": -4.88}, "free_adsorbate": {"highest_filled": -9.29, "lowest_empty": -2.47}, "clean_slab_on_the_mesh": {"highest_filled": -8.33, "lowest_empty": -4.82}, "with_the_adsorbate_on_the_mesh": {"highest_filled": -8.54, "lowest_empty": -5.98, "shares_of_those_on_the_adsorbate": [0.97, 0.0]}}}, "runs_below": "They are those on the slab with its adsorbate, and any that ran out of memory. The references' had like inputs, and are left out with their warnings. The first steps were stopped after six on purpose, which the DFT code can call a failure.", "run_times": ["relaxations with a learned potential, and not DFT (131 atoms): 23 s on one shared H100.", "search for poses with the learned potential PET-MAD-S 1.6.0 and D3 (131 atoms): 1,344 s on 16 vCPUs (AMD EPYC).", "r²SCAN+rVV10 first steps from several poses in the DFT code, 4 runs (131 atoms): 244 to 1,024 s each on 8 vCPUs (AMD EPYC).", "r²SCAN+rVV10 relaxation, 2 runs (131 atoms): 190 to 437 s each on 8 vCPUs (AMD EPYC).", "r²SCAN+rVV10 forces at displaced structures, for vibrations, in the DFT code (131 atoms): 5,804 s on 8 vCPUs (AMD EPYC).", "r²SCAN+rVV10 single point, 3 runs (131 atoms): 322 to 539 s each on 16 vCPUs (AMD EPYC).", "rev-vdW-DF2 and RPBE single points, 2 runs (131 atoms): 136 to 175 s each on 8 vCPUs (AMD EPYC).", "HSE06 single point (131 atoms): 33 s on one H100.", "ωB97M-V single point, 2 runs (131 atoms): 69 to 72 s each on one H200.", "HSE06 single point (131 atoms): 37 s on one H200."]}